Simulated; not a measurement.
{"material": "amorphous Nb₀.₉Sm₀.₁O₁.₇₅N₀.₄₄ on monolayer WSe₂", "family": "amorphous insulators on monolayer channels", "design": {"channel": "WSe2", "host": "Nb", "guest": "Sm", "share": 0.1, "nitrogen": 0.2}, "what": "one cell of amorphous Nb₀.₉Sm₀.₁O₁.₇₅N₀.₄₄", "formula": "Nb29Sm3N14O56", "method": "Quenched from the melt with the learned potential PET-MAD, which also gave the vibrations, and relaxed with its cell in r²SCAN (our DFT code). The gap with vibrations is from one snapshot, so its difference from the gap at rest is noisy. A gap is at Γ. It passes over one filled level for every 20 anions, and up to as many empty ones that are spread over fewer than ten atoms. The optical permittivity is from r²SCAN in VASP.", "check_against_measurements": {"summary": "This method failed its check, against 20 barriers for holes by photoemission on MoS₂ and WS₂ of one or more layers. A change of insulator was 1.31 eV off (root mean square), where 0.5 was allowed and predicting no change gives 1.28. The values were 1.0 eV off, and the worst, one each of TiO₂ and ZnO, 2.5 eV. Three changes of channel on silica were 0.95 eV off, against 0.57. Six conduction edges by internal photoemission were from 0.4 eV too low to 1.4 eV too high. These figures are from before hydrogen was tethered to the anions in the melt. The channel's gap, which the barrier for electrons subtracts, is unchecked, as are the density, the permittivity and the bonds.", "properties": {}}, "known_limit": "Where our DFT code holds a lanthanide's 4f shell in the core, it uses pslibrary's PAW files with an added f projector. That projector was set by agreement with VASP, so a repeat in VASP isn't wholly independent.", "caveats": ["The learned potential treated Sm as Y. DFT has Sm with its 4f shell in the core, so the edges leave out any 4f levels.", "By our own rule, a cell is partly crystallised if its cations' strongest Bragg peak is over half a perfect crystal's. Glassy ones have 0.15 to 0.4 of it, and some lie between.", "The hybrid's gaps of these glasses can miss those of real films by about 2 eV either way. Silica's is 9.9 eV against a measured 8.9 (Afanas'ev and Stesmans, 2000)."], "quench_ps": 14.7, "partly_crystallised": false, "gap_ev": {"r2scan": 2.894, "hse06": 3.72, "dielectric_dependent_pbe0": 4.294, "dielectric_dependent_pbe0_with_vibrations": 4.172}, "cations": {"Nb": {"anions_around": 5.345, "median_bond_angstrom": 1.959}, "Sm": {"anions_around": 7.0, "median_bond_angstrom": 2.364}}, "largest_force_left_ev_angstrom": 0.033, "structure_from_learned_potential": {"lattice_angstrom": [[12.003, 0.0, 0.0], [0.0, 12.003, 0.0], [0.0, 0.0, 12.003]], "sites_fractional": [["O", 0.3967, 0.9963, 0.3036], ["Nb", 0.9934, 0.4594, 0.9533], ["Nb", 0.8406, 0.4752, 0.6693], ["Nb", 0.7405, 0.3473, 0.0817], ["O", 0.9808, 0.1512, 0.8577], ["O", 0.9147, 0.4604, 0.8075], ["O", 0.3614, 0.1931, 0.122], ["Nb", 0.5729, 0.8321, 0.1983], ["Nb", 0.1922, 0.1482, 0.5905], ["O", 0.7177, 0.6613, 0.9642], ["O", 0.1246, 0.877, 0.8003], ["N", 0.7292, 0.2777, 0.2254], ["Nb", 0.4251, 0.1607, 0.7962], ["Nb", 0.9462, 0.5502, 0.3806], ["O", 0.72, 0.039, 0.5511], ["O", 0.4237, 0.2974, 0.8535], ["O", 0.4667, 0.0996, 0.9577], ["O", 0.6379, 0.1343, 0.3333], ["Nb", 0.1131, 0.8139, 0.3784], ["O", 0.1295, 0.2293, 0.7254], ["Nb", 0.8173, 0.1609, 0.3044], ["Nb", 0.1558, 0.3362, 0.1141], ["O", 0.9165, 0.5849, 0.0299], ["O", 0.5986, 0.9569, 0.1119], ["N", 0.4607, 0.9336, 0.8065], ["O", 0.8744, 0.3543, 0.9995], ["O", 0.8423, 0.8003, 0.527], ["O", 0.3184, 0.7736, 0.7012], ["O", 0.0814, 0.5832, 0.8918], ["Nb", 0.4837, 0.8213, 0.7046], ["N", 0.8537, 0.9351, 0.711], ["O", 0.4421, 0.8511, 0.5499], ["Nb", 0.301, 0.8806, 0.2194], ["N", 0.2683, 0.8494, 0.3816], ["O", 0.6653, 0.7156, 0.1749], ["N", 0.0228, 0.0996, 0.5927], ["N", 0.0303, 0.927, 0.3036], ["Nb", 0.0196, 0.8455, 0.1287], ["O", 0.7933, 0.1617, 0.7085], ["O", 0.7175, 0.3912, 0.6666], ["N", 0.2648, 0.114, 0.8813], ["O", 0.0639, 0.7895, 0.9915], ["Nb", 0.183, 0.8351, 0.6675], ["O", 0.8234, 0.2325, 0.4467], ["O", 0.1662, 0.7929, 0.1961], ["O", 0.1383, 0.1663, 0.052], ["Nb", 0.9515, 0.1895, 0.7003], ["O", 0.0488, 0.4441, 0.1208], ["O", 0.5225, 0.7924, 0.0004], ["Nb", 0.2978, 0.0789, 0.0353], ["O", 0.8482, 0.5879, 0.2673], ["N", 0.9938, 0.4018, 0.3687], ["Sm", 0.4527, 0.3667, 0.0315], ["N", 0.2194, 0.0275, 0.1888], ["O", 0.0069, 0.9916, 0.0926], ["O", 0.2612, 0.1029, 0.4373], ["O", 0.4259, 0.7799, 0.2078], ["N", 0.941, 0.3285, 0.6141], ["O", 0.1012, 0.6995, 0.6914], ["Nb", 0.7961, 0.7775, 0.6687], ["N", 0.1187, 0.3521, 0.9424], ["O", 0.2858, 0.4075, 0.1066], ["O", 0.7703, 0.6177, 0.6874], ["O", 0.9872, 0.1328, 0.3714], ["O", 0.7195, 0.4974, 0.1121], ["Nb", 0.0578, 0.088, 0.2231], ["Nb", 0.5748, 0.2966, 0.306], ["Nb", 0.5679, 0.66, 0.9325], ["Sm", 0.9175, 0.9699, 0.4897], ["N", 0.1612, 0.2286, 0.2537], ["O", 0.525, 0.6856, 0.7831], ["Nb", 0.3662, 0.9668, 0.4716], ["O", 0.4262, 0.2356, 0.3293], ["O", 0.6249, 0.3033, 0.9971], ["Nb", 0.0444, 0.7265, 0.8412], ["O", 0.6703, 0.9864, 0.8834], ["Nb", 0.5342, 0.9565, 0.9521], ["O", 0.0768, 0.8535, 0.5268], ["O", 0.3304, 0.1735, 0.6648], ["Nb", 0.6269, 0.0072, 0.4253], ["O", 0.9209, 0.1631, 0.1788], ["O", 0.3623, 0.9352, 0.0582], ["Nb", 0.7995, 0.635, 0.1139], ["N", 0.4977, 0.0559, 0.493], ["O", 0.1511, 0.2709, 0.5046], ["O", 0.8001, 0.0091, 0.3471], ["O", 0.6019, 0.8691, 0.3491], ["O", 0.8999, 0.7414, 0.8061], ["O", 0.2494, 0.9761, 0.5969], ["Nb", 0.9928, 0.2812, 0.4652], ["O", 0.8871, 0.542, 0.5227], ["O", 0.8822, 0.7796, 0.1441], ["O", 0.5276, 0.3925, 0.1984], ["Nb", 0.3004, 0.1533, 0.2837], ["Nb", 0.7212, 0.0039, 0.726], ["Nb", 0.1258, 0.2025, 0.8866], ["N", 0.6518, 0.8536, 0.6789], ["O", 0.5619, 0.1484, 0.7183], ["O", 0.0603, 0.6605, 0.3717], ["O", 0.4964, 0.5382, 0.9828], ["O", 0.6043, 0.3479, 0.4451], ["Sm", 0.6673, 0.2391, 0.585]]}, "structure_after_r2scan": {"lattice_angstrom": [[12.036, 0.021, 0.174], [0.021, 12.397, 0.34], [0.174, 0.34, 11.831]], "sites_fractional": [["O", 0.3966, 0.0016, 0.3023], ["Nb", 0.9926, 0.46, 0.9562], ["Nb", 0.8369, 0.4796, 0.676], ["Nb", 0.7209, 0.3686, 0.0815], ["O", 0.9728, 0.1564, 0.8691], ["O", 0.9255, 0.458, 0.8025], ["O", 0.3607, 0.1953, 0.1109], ["Nb", 0.5802, 0.8393, 0.1995], ["Nb", 0.1873, 0.1445, 0.5893], ["O", 0.7154, 0.6649, 0.9697], ["O", 0.1083, 0.8751, 0.799], ["N", 0.7308, 0.2682, 0.2104], ["Nb", 0.4181, 0.1777, 0.7884], ["Nb", 0.956, 0.5518, 0.3837], ["O", 0.7207, 0.0375, 0.5513], ["O", 0.4123, 0.3104, 0.8385], ["O", 0.4626, 0.1032, 0.9423], ["O", 0.6373, 0.1303, 0.3262], ["Nb", 0.1153, 0.8132, 0.3822], ["O", 0.1205, 0.2267, 0.7228], ["Nb", 0.8183, 0.1545, 0.2925], ["Nb", 0.1502, 0.329, 0.1123], ["O", 0.9162, 0.5908, 0.0255], ["O", 0.5966, 0.9651, 0.1112], ["N", 0.4645, 0.9277, 0.8072], ["O", 0.8602, 0.3765, 0.0047], ["O", 0.8441, 0.7924, 0.5265], ["O", 0.3156, 0.7796, 0.7226], ["O", 0.0861, 0.5773, 0.8943], ["Nb", 0.4782, 0.8176, 0.7095], ["N", 0.8528, 0.919, 0.708], ["O", 0.4377, 0.8486, 0.554], ["Nb", 0.3073, 0.8869, 0.2247], ["N", 0.2692, 0.8525, 0.388], ["O", 0.6766, 0.7289, 0.1792], ["N", 0.0223, 0.0944, 0.5995], ["N", 0.0327, 0.9251, 0.3053], ["Nb", 0.0303, 0.8414, 0.1265], ["O", 0.7951, 0.1397, 0.7155], ["O", 0.7158, 0.395, 0.6792], ["N", 0.2584, 0.1226, 0.8786], ["O", 0.0726, 0.7779, 0.9936], ["Nb", 0.1823, 0.8375, 0.6733], ["O", 0.8234, 0.229, 0.4305], ["O", 0.1765, 0.8006, 0.1984], ["O", 0.1339, 0.1657, 0.0547], ["Nb", 0.9483, 0.182, 0.7046], ["O", 0.0412, 0.4332, 0.1206], ["O", 0.5297, 0.8009, 0.0128], ["Nb", 0.2992, 0.0839, 0.0318], ["O", 0.8587, 0.5903, 0.2729], ["N", 0.9967, 0.4053, 0.3729], ["Sm", 0.4463, 0.3757, 0.0174], ["N", 0.2238, 0.03, 0.1888], ["O", 0.0241, 0.9835, 0.0849], ["O", 0.2624, 0.1001, 0.4367], ["O", 0.4325, 0.7914, 0.2192], ["N", 0.9252, 0.313, 0.6081], ["O", 0.1087, 0.7006, 0.699], ["Nb", 0.7955, 0.7701, 0.6709], ["N", 0.114, 0.3509, 0.9393], ["O", 0.2771, 0.4013, 0.1119], ["O", 0.7675, 0.6129, 0.6969], ["O", 0.9857, 0.1296, 0.3644], ["O", 0.7228, 0.5104, 0.1333], ["Nb", 0.0595, 0.0818, 0.2176], ["Nb", 0.5771, 0.285, 0.2998], ["Nb", 0.5661, 0.6708, 0.9449], ["Sm", 0.9187, 0.9677, 0.4935], ["N", 0.1591, 0.2196, 0.2522], ["O", 0.5244, 0.6867, 0.7922], ["Nb", 0.366, 0.9671, 0.4733], ["O", 0.4258, 0.2338, 0.317], ["O", 0.6249, 0.3325, 0.9746], ["Nb", 0.0423, 0.7187, 0.847], ["O", 0.6691, 0.9818, 0.8831], ["Nb", 0.5284, 0.9598, 0.9503], ["O", 0.0796, 0.8525, 0.5321], ["O", 0.3225, 0.178, 0.6576], ["Nb", 0.6283, 0.0066, 0.4269], ["O", 0.922, 0.1464, 0.1662], ["O", 0.3669, 0.9431, 0.0554], ["Nb", 0.8044, 0.6401, 0.1178], ["N", 0.4955, 0.0494, 0.4948], ["O", 0.146, 0.2606, 0.4938], ["O", 0.7979, 0.0082, 0.3447], ["O", 0.6039, 0.8773, 0.3509], ["O", 0.8998, 0.73, 0.8078], ["O", 0.2487, 0.9781, 0.6039], ["Nb", 0.9876, 0.2756, 0.4593], ["O", 0.8917, 0.5401, 0.5285], ["O", 0.8934, 0.7769, 0.1466], ["O", 0.5483, 0.382, 0.1793], ["Nb", 0.301, 0.1519, 0.2798], ["Nb", 0.7212, 0.9864, 0.7221], ["Nb", 0.1173, 0.2063, 0.8877], ["N", 0.652, 0.846, 0.6783], ["O", 0.5535, 0.1643, 0.7114], ["O", 0.0666, 0.6633, 0.3746], ["O", 0.4936, 0.553, 0.0025], ["O", 0.6071, 0.3381, 0.4338], ["Sm", 0.6872, 0.2464, 0.5881]]}, "run_times": ["r²SCAN and HSE06 on the channel in our DFT code, 2 runs (3 to 12 atoms): 24 to 45 s each on 16 vCPUs (AMD EPYC, Intel Xeon).", "melt, quench and vibrations of the glass with PET-MAD, 6 runs (102 atoms): 1,970 to 2,601 s each on 4 vCPUs (AMD EPYC).", "r²SCAN relaxation of the glass in our DFT code, 5 runs (102 atoms): 301 to 576 s each on 16 vCPUs (AMD EPYC).", "levels of the glass in our DFT code, once with HSE06 and twice with dielectric-dependent PBE0, 5 runs (102 atoms): 281 to 441 s each on 16 vCPUs (AMD EPYC, Intel Xeon).", "r²SCAN relaxation of the glass in our DFT code, with no result: 318 s on 16 vCPUs (AMD EPYC).", "melt and quench of the film with PET-MAD, 16 runs (132 atoms): 1,771 to 2,637 s each on 4 vCPUs (AMD EPYC).", "relaxation of the sheet on the film with PET-MAD and D3, 16 runs (168 atoms): 226 to 807 s each on 4 vCPUs (AMD EPYC, Intel Xeon).", "r²SCAN+rVV10 relaxation of the stack in our DFT code, 16 runs (168 atoms): 99 to 246 s each on 16 vCPUs (AMD EPYC, Intel Xeon)."]}